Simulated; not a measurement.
{"formula": "NbRu2Pt", "space_group": "P4/mmm", "property": "electric field gradients and quadrupole couplings", "method": {"name": "r²SCAN", "program": "dft", "known_error": "These runs use's own PAW data, which differ from the ground state's."}, "notes": ["The gradients are for atoms at rest. Vzz is the tensor's principal value of largest size. A coupling is the size of eQVzz/h, for the isotope's tabulated quadrupole moment Q (Stone, IAEA, INDC(NDS)-0833, 2021).", "Spin–orbit coupling is left out, which can move the gradients at and beside Pt. In our tests it moved some heavy elements' by next to nothing, and Bi's in Bi₂Se₃ by over half.", "We haven't compared a gradient at Pt with measurement, so the known error doesn't cover it."], "caution": "Some of these results are doubtful; see the notes after them.", "values": {"sites": {"Nb": {"Vzz_1e21_V_per_m2": 0.21, "asymmetry": 0.0, "isotope": "93Nb", "quadrupole_coupling_size_MHz": 1.66, "highest_NQR_line_MHz": 0.276}, "Ru": {"Vzz_1e21_V_per_m2": -1.5, "asymmetry": 0.73, "isotope": "101Ru", "quadrupole_coupling_size_MHz": 16.7, "highest_NQR_line_MHz": 4.63}, "Pt": {"Vzz_1e21_V_per_m2": -2.59, "asymmetry": 0.0, "Vzz_axis": "along c"}}}, "structure": {"cell": {"a": 3.918, "c": 3.848}, "sites": [["Nb", "1a", 0, 0, 0], ["Ru", "2e", 0, 0.5, 0.5], ["Pt", "1c", 0.5, 0.5, 0]], "relaxed_in": "r²SCAN", "starting_structure": "a calculated one from the Alexandria database"}, "ground_state": {"method": "r²SCAN", "program": "dft", "energy_above_hull_meV_per_atom": 0, "magnetic_order": "none"}, "notes_on_the_results": {"notes": ["By Löwdin's projections in the DFT code, Pt's d orbitals hold 8.77 electrons, and dxy + dx²−y² − (dxz + dyz)/2 − dz² is +0.01, with z along the axis of Vzz. These counts move charge from anions to cations, so they compare only between sites with like neighbours, and to about 0.03 electron. A positive imbalance makes Vzz more positive, but uneven p orbitals, which aren't counted, often outweigh it.", "The gradient at Pt is what is left of large parts that cancel.", "At Nb and Ru, a coarser mesh of k-points may change the gradient by up to a quarter, or by 0.04 × 10²¹ V/m² where it is small."]}, "run_times": {"this_property": ["r²SCAN single point with electric field gradients (4 atoms, 16,758 k-points): 43 s on 4 vCPUs (Intel Xeon).", "r²SCAN single point with electric field gradients on a coarser k-mesh as a check (4 atoms, 6,656 k-points): 38 s on 4 vCPUs (Intel Xeon).", "r²SCAN single point (4 atoms, 3,528 k-points): 16 s on 4 vCPUs (AMD EPYC).", "Together these used 6.5 vCPU-minutes."]}}